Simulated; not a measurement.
{"formula": "LiSmS2", "space_group": "R-3m", "property": "electric field gradients and quadrupole couplings", "method": {"name": "r²SCAN", "program": "our DFT code", "known_error": "In our tests on 74 crystals, 83 quadrupole couplings of various elements lay typically 10% from the measured ones, and within 25% four times in five, though small ones can be far off."}, "notes": ["The gradients are for atoms at rest. Vzz is the tensor's principal value of largest size. A coupling is the size of eQVzz/h, for the isotope's tabulated quadrupole moment Q (Stone, IAEA, INDC(NDS)-0833, 2021).", "Any hyperfine field from the 4f moments of Sm is left out.", "The remaining notes are on the crystal's structure and ground state.", "Sm is calculated as trivalent, with its 4f electrons held in the core, so their moment and levels are left out. Its PAW file is pslibrary's, regenerated with an added f projector that was set by agreement with VASP.", "Sm's empty 4f level may really lie below the conduction band, and narrow the gap.", "The gap in r²SCAN is usually too narrow, unless a real 4f level lies inside it."], "caution": "The crystal's structure or ground state is in some doubt; see the notes after the results.", "structure": {"cell": {"a": 3.998, "c": 18.612}, "sites": [["Li", "3a", 0, 0, 0], ["Sm", "3b", 0, 0, 0.5], ["S", "6c", 0, 0, 0.2512]], "relaxed_in": "r²SCAN", "starting_structure": "a calculated one from the Materials Project"}, "values": {"sites": {"Li": {"Vzz_1e21_V_per_m2": 0.027, "asymmetry": 0.0, "Vzz_axis": "along c", "isotope": "7Li", "quadrupole_coupling_size_MHz": 0.026, "highest_NQR_line_MHz": 0.013}, "Sm": {"Vzz_1e21_V_per_m2": null}, "S": {"Vzz_1e21_V_per_m2": -0.33, "asymmetry": 0.0, "isotope": "33S", "quadrupole_coupling_size_MHz": 0.561, "highest_NQR_line_MHz": 0.281}}}, "ground_state": {"method": "r²SCAN", "program": "our DFT code", "energy_above_hull_meV_per_atom": 0, "magnetic_order_without_4f_moments": "none"}, "notes_on_the_results": {"notes": ["In 10²¹ V/m², Vzz comes out as +2.31 (asymmetry 0.00) at Sm. That isn't given as a value, since the 4f electrons are frozen as a round shell, which leaves out their own gradient.", "The remaining notes are on the crystal's structure and ground state.", "Only estimates put some other structures of this formula higher, so one may still be lower. They rest partly on a stored DFT result in VASP's r²SCAN, shifted by a fit to the scale of our DFT code's r²SCAN, and partly on a structure that a learned potential relaxed, and DFT didn't."]}, "run_times": {"this_property": ["Our DFT code, r²SCAN single point with electric field gradients (4 atoms, 500 k-points): 2 s on 4 vCPUs (AMD EPYC)."]}}